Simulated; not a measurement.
{"formula": "YAgAu3", "space_group": "P2_1/m", "property": "optical response and colour of a metal", "method": {"name": "r²SCAN", "program": "dft", "known_error": "In our tests on 21 metals, its reflectance near 633 nm missed the measured one by 4 percentage points in the median, but by 19 to 28 in copper, TiN and AuAl₂, and in an earlier test by 38 in VN."}, "notes": ["The spectrum is that of independent particles, without local fields or spin–orbit coupling. The free electrons' damping isn't calculated, but taken as 0.1 eV. The transitions between bands are smeared by 0.1 eV, and their lifetimes, which would smooth peaks and dips, are left out.", "A reflectance is a flat surface's at normal incidence, and the colour is that of its mirror reflection in daylight. They and ε are means over polarisations. The film is free-standing and has that mean ε, and the sunlight is AM1.5G. The sphere is far smaller than the wavelength, and a value for a range is a mean over photon energy.", "r²SCAN puts the filled d bands of Ag and Au too high, so any transitions from them begin too low, in a true metal by some tenths of an eV.", "The lowest plasmon is taken as the first energy at which ε₁ rises through zero with an ε₂ under 2, or under 5 if that zero is sharp. The strongest peak of energy loss can lie far higher. Over 8 eV ε₁ often grazes zero, so the plasmon can be many eV wide, and another zero could have counted. Its energy hasn't been tested against measurement."], "values": {"unscreened_plasma_energy_of_free_electrons_eV": 4.65, "least_unscreened_plasma_energy_over_polarisations_eV": 4.28, "polarisation_of_plasmon_and_onset": "in the direction in which the crystal conducts best", "lowest_plasmon_eV": 10.68, "interband_onset_eV": null, "reflectance_percent": {"450 nm": 48, "550 nm": 57, "633 nm": 60, "650 nm": 62}, "permittivity_at_633_nm": {"ε1": -6.4, "ε2": 14}, "interband_ε2": {"0.5 eV": 54, "0.75 eV": 53, "1 eV": 41, "1.25 eV": 30, "1.5 eV": 23, "2 eV": 14, "3 eV": 7.8, "5 eV": 7.3}, "plasmonic_quality_−ε1/ε2_at_633_nm": 0.45, "colour_CIELAB": {"L*": 80, "a*": -1, "b*": 8, "C*": 8}, "sunlight_absorbed_by_an_opaque_piece_percent": 37, "daylight_through_a_10_nm_film_percent": 32, "width_of_hyperbolic_range_eV": 0.0, "absorption_of_a_small_sphere_in_water_um2_per_um3": {"400 to 700 nm": 24, "700 to 1350 nm": 4.8}, "mean_interband_ε2_from_800_to_2500_nm": 40}, "structure": {"cell": {"a": 5.181, "b": 5.023, "c": 7.855, "beta": 108.43}, "sites": [["Y", "2e", 0.0768, 0.25, 0.3015], ["Ag", "2e", 0.302, 0.25, 0.7171], ["Au", "2e", 0.4769, 0.25, 0.099], ["Au", "2e", 0.6802, 0.25, 0.501], ["Au", "2e", 0.8822, 0.25, 0.8986]], "relaxed_in": "r²SCAN", "starting_structure": "a calculated one from the Alexandria database"}, "ground_state": {"method": "r²SCAN", "program": "dft", "energy_above_hull_meV_per_atom": 55, "magnetic_order": "none"}, "notes_on_the_results": {"notes": ["The free electrons' plasma energy is 4.65 eV (5.2 along b, 4.5 at 35° from c and 4.3 at 16° from a). The plasmon is given for light polarised in the direction in which the crystal conducts best. That polarisation's ε₁ first rises through zero at 2.95 eV, but with an ε₂ of 6.5 that is too damped to count as a plasmon. The lowest zero that is sharp, or has little loss, is the plasmon at 10.68 eV.", "For light polarised in the direction in which the crystal conducts best, the ε₂ of the transitions between bands is already over 1 at 0.3 eV, the lowest energy that is looked at, so no onset is given. A clear window, in which it stays under 1 just above the plasmon, is looked for only where the plasmon lies under 5 eV.", "At 633 nm, depending on the polarisation, the reflectance runs from 57 to 62%, a contrast of 6 points by the unrounded values.", "The absorption of a small sphere of it in water has no strong, clear peak between 0.5 and 5 eV, but rises to 61 μm² per μm³ by 5 eV. The sphere's plasmon needs ε₁ near −3.5 and a small ε₂.", "From 2.95 eV to 4.73 eV, ε₁ is negative for one polarisation and positive for another, and that is the widest of several such stretches. But to count as hyperbolic it has to be larger in size than ε₂ in both, and no such range is 0.05 eV wide. Within that stretch it comes nearest at 3.20 eV, where ε is −2.2 + 8.2i nearly perpendicular to the ab plane and 1.4 + 7.4i along b."]}, "run_times": {"this_property": ["r²SCAN single point with independent-particle optics (10 atoms, 288 k-points, 157 bands, k·p interpolation between the k-points): 2.3 min on 4 vCPUs (AMD EPYC)."]}}